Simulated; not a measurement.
{"formula": "AuP10", "space_group": "P-1", "property": "surface energy and band edges", "of": {"face": "(-1 1 1)", "termination": "Au2P, with 2 P at 0.20 Å beneath it as cut"}, "method": {"name": "r²SCAN+rVV10 on a slab, with HSE06 for the band edges that are marked so", "program": "dft", "known_error": "In our tests on ten faces, ionisation energies were on average 0.4 eV off in HSE06 and 0.8 in r²SCAN, and up to 1.1 and 1.7 too low (MgO), and seven faces' affinities 0.3 and 0.4 eV off on average, and up to 0.9 and 1.2; the surface energy is untested."}, "notes": ["Layers, chains or molecules can stay where the learned potential left them, with forces under the limit, so the outer atoms' moves are unsure.", "The cut breaks 2.3 Au–P (2.39 Å) bonds per nm², for the two new faces together.", "The slab is bare and stoichiometric. A learned potential (PET-OMat) chose its cut and starting positions, from which r²SCAN+rVV10 relaxed it, with its middle held. A reconstruction may have been missed.", "The values leave out spin–orbit coupling."], "caution": "The crystal's structure or ground state is in some doubt; see the notes after the results.", "values": {"surface_energy_J_per_m2": 0.25, "ionisation_energy_eV": 4.92, "electron_affinity_eV": 3.86, "ionisation_energy_hse06_eV": 5.1, "electron_affinity_hse06_eV": 3.58, "gap_at_face_eV": 1.06, "tensile_surface_stress_averaged_over_directions_N_per_m": 0.1, "outer_atoms_move_out_from_slab_middle_A": {"Au": -0.44, "P": 0.06}}, "structure": {"cell": {"a": 7.367, "b": 11.62, "c": 11.958, "alpha": 67.71, "beta": 83.21, "gamma": 83.88}, "sites": [["Au", "2i", 0.2291, 0.1264, 0.464], ["Au", "2i", 0.2248, 0.8258, 0.7619], ["P", "2i", 0.0625, 0.3158, 0.9173], ["P", "2i", 0.0618, 0.5446, 0.6893], ["P", "2i", 0.0722, 0.826, 0.4589], ["P", "2i", 0.0794, 0.0985, 0.1936], ["P", "2i", 0.1699, 0.8941, 0.2609], ["P", "2i", 0.1791, 0.1242, 0.0029], ["P", "2i", 0.1741, 0.6268, 0.4992], ["P", "2i", 0.1892, 0.3532, 0.7316], ["P", "2i", 0.2276, 0.4325, 0.9754], ["P", "2i", 0.2387, 0.6039, 0.7945], ["P", "2i", 0.2538, 0.2062, 0.2442], ["P", "2i", 0.2525, 0.9002, 0.54], ["P", "2i", 0.4717, 0.9033, 0.2648], ["P", "2i", 0.4878, 0.4296, 0.2936], ["P", "2i", 0.4744, 0.635, 0.5117], ["P", "2i", 0.4813, 0.1442, 0.0066], ["P", "2i", 0.4955, 0.6538, 0.0604], ["P", "2i", 0.4956, 0.1631, 0.5364], ["P", "2i", 0.4983, 0.8901, 0.8001], ["P", "2i", 0.4938, 0.3712, 0.7486]], "relaxed_in": "r²SCAN+rVV10", "starting_structure": "a guess, made by putting other elements into another crystal's structure, and relaxing or resizing it with learned potentials", "slab": {"atoms": 176, "thickness_A": 21.9, "surface_cell": {"a": 13.14, "b": 14.41, "gamma": 64.7}}}, "ground_state": {"method": "r²SCAN+rVV10", "program": "dft", "energy_above_hull_meV_per_atom": 8, "magnetic_order": "none"}, "notes_on_the_results": {"notes": ["The remaining notes are on the crystal's structure and ground state.", "At its size, the gap in r²SCAN+rVV10 is typically 20 to 40% too narrow, by our tests, and can be under half the real one."]}, "run_times": {"this_property": ["The learned potential PET-OMat, first guess at the structure, which DFT may not use (44 atoms): 11 s on 4 vCPUs (AMD EPYC).", "The learned potential PET-OMat, screening and relaxations of candidate slabs, 4 runs: from 6 s (at most 128 atoms) to 7.6 min (at most 128 atoms, 12 faces) on 16 vCPUs, summing to 14 min.", "r²SCAN+rVV10 relaxation in a fixed cell, 6 runs (cell with vacuum, 6 steps): from 64 s (88 atoms, 4 k-points) to 3.4 min (176 atoms, 4 k-points) on 16 vCPUs, summing to 12 min.", "r²SCAN+rVV10 single point, 12 runs: from 9 s (44 atoms, 18 k-points) to 1.9 min (176 atoms, 4 k-points, cell with vacuum) on 16 vCPUs, summing to 10 min.", "r²SCAN+rVV10 single point with band energies, 5 runs: from 12 s (44 atoms, 12 k-points, bands at 1 k-point) to 6.3 min (176 atoms, 4 k-points, bands at 14 k-points, cell with vacuum) on 16 vCPUs, summing to 15 min.", "HSE06 single point with band energies (44 atoms, 8 k-points, bands at 6 k-points): 44 s on 32 vCPUs (AMD EPYC).", "HSE06 single point, 3 runs (cell with vacuum): from 99 s to 3.2 min (both of those: 88 atoms, 2 k-points) on 16 vCPUs (Intel Xeon), summing to 7.7 min.", "Together these used 16 vCPU-hours.", "These runs were for 3 cuts of its faces together."]}}